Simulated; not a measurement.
{"formula": "SrBiO2(NO3)", "space_group": "Cm", "property": "electric field gradients and quadrupole couplings", "method": {"name": "r²SCAN", "program": "dft", "known_error": "In our tests on 74 crystals, 83 quadrupole couplings of various elements lay typically 10% from the measured ones, and within 25% four times in five, though small ones can be far off."}, "notes": ["The gradients are for atoms at rest. Vzz is the tensor's principal value of largest size. A coupling is the size of eQVzz/h, for the isotope's tabulated quadrupole moment Q (Stone, IAEA, INDC(NDS)-0833, 2021, and for Bi arXiv:2503.19488). A site's number counts its element's sites in the structure's order. The gradients are calculated with harder PAW data than usual, which can change the gradients at elements other than Bi by about a tenth.", "Spin–orbit coupling is left out, which can move the gradients at and beside Bi. In our tests it moved some heavy elements' by next to nothing, and Bi's in Bi₂Se₃ by over half."], "caution": "Some of these results are doubtful; see the notes after them.", "values": {"sites": {"Sr": {"Vzz_1e21_V_per_m2": -2.75, "asymmetry": 0.91, "isotope": "87Sr", "quadrupole_coupling_size_MHz": 20.3, "highest_NQR_line_MHz": 3.14}, "Bi": {"Vzz_1e21_V_per_m2": -40.8, "asymmetry": 0.36, "Vzz_axis": "along b", "isotope": "209Bi", "quadrupole_coupling_size_MHz": 417, "highest_NQR_line_MHz": 68.7}, "N1": {"Vzz_1e21_V_per_m2": -0.3, "asymmetry": 0.39, "isotope": "14N", "quadrupole_coupling_size_MHz": 0.147, "highest_NQR_line_MHz": 0.125}, "N2": {"Vzz_1e21_V_per_m2": -0.37, "asymmetry": 0.57, "isotope": "14N", "quadrupole_coupling_size_MHz": 0.183, "highest_NQR_line_MHz": 0.163}, "O1": {"Vzz_1e21_V_per_m2": 21.6, "asymmetry": 0.73, "isotope": "17O", "quadrupole_coupling_size_MHz": 13.4, "highest_NQR_line_MHz": 3.7}, "O2": {"Vzz_1e21_V_per_m2": 21.2, "asymmetry": 0.82, "isotope": "17O", "quadrupole_coupling_size_MHz": 13.1, "highest_NQR_line_MHz": 3.57}, "O3": {"Vzz_1e21_V_per_m2": 21.2, "asymmetry": 0.88, "isotope": "17O", "quadrupole_coupling_size_MHz": 13.1, "highest_NQR_line_MHz": 3.54}, "O4": {"Vzz_1e21_V_per_m2": 5.82, "asymmetry": 0.81, "isotope": "17O", "quadrupole_coupling_size_MHz": 3.6, "highest_NQR_line_MHz": 0.984}, "O5": {"Vzz_1e21_V_per_m2": 6.09, "asymmetry": 0.87, "isotope": "17O", "quadrupole_coupling_size_MHz": 3.77, "highest_NQR_line_MHz": 1.02}, "O6": {"Vzz_1e21_V_per_m2": 20.9, "asymmetry": 0.91, "isotope": "17O", "quadrupole_coupling_size_MHz": 13.0, "highest_NQR_line_MHz": 3.47}}}, "structure": {"cell": {"a": 5.688, "b": 14.468, "c": 5.83, "beta": 90.49}, "sites": [["Sr", "4b", 0, 0.1569, 0], ["Bi", "4b", -0.0013, 0.3187, 0.4971], ["N", "2a", 0.479, 0, 0.0293], ["N", "2a", 0.9817, 0, 0.5257], ["O", "2a", 0.0501, 0, 0.7326], ["O", "2a", 0.2827, 0, 0.1253], ["O", "4b", 0.0749, 0.4246, 0.9819], ["O", "4b", 0.2475, 0.2484, 0.7278], ["O", "4b", 0.2476, 0.2493, 0.2672], ["O", "4b", 0.4475, 0.4249, 0.4265]], "relaxed_in": "r²SCAN", "starting_structure": "a calculated one from the Alexandria database"}, "ground_state": {"method": "r²SCAN", "program": "dft", "energy_above_hull_meV_per_atom": 0, "magnetic_order": "none"}, "notes_on_the_results": {"notes": ["By Löwdin's projections, Bi's p orbital along the axis of Vzz holds 0.76 electrons, and the two across it 0.52 each on average. These counts move charge from anions to cations, so they compare only between sites with like neighbours, and to about 0.03 electron. In our tests such counts followed large changes of a gradient, but not always those of about 10%.", "Where the asymmetry is near 1, Vzz's sign and axis say little.", "The remaining notes are on the crystal's structure and ground state.", "Learned potentials relaxed some other structures of this formula and put them higher, and DFT didn't calculate them, so one may still be lower.", "Without spin–orbit coupling, a wide gap in r²SCAN of an oxide of Bi is typically within about 10% of the measured edge of absorption."]}, "run_times": {"this_property": ["r²SCAN single point with electric field gradients (16 atoms, 160 k-points, 800 eV cutoff): 26 s on 16 vCPUs (AMD EPYC).", "r²SCAN single point (16 atoms, 160 k-points): 13 s on 16 vCPUs (AMD EPYC).", "Together these used 10 vCPU-minutes."]}}